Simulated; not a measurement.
{"formula": "C18H14N2", "space_group": "Pc", "property": "Bader charges", "method": {"name": "r²SCAN+rVV10, with Bader's analysis of the density", "program": "our DFT code", "known_error": "In our tests on over 100 crystals, our DFT code's and VASP's mean charges of an element differed by 0.01 e in the median, and by about 0.3 e at most, in perchlorates, where our DFT code's match a calculation with all the electrons."}, "notes": ["Sites are numbered by element in the order of the structure's list, and are given only where an element's atoms differ by 0.05 e or more.", "A Bader charge is not an oxidation state: in a salt it's usually smaller, and in an alloy it also counts how the atoms share the space.", "Our own script averages the atoms' charges, and gives any maximum of the density on a bond between two like atoms of a non-metal or metalloid to those atoms.", "The remaining notes are on the crystal's structure and ground state.", "In a crystal of molecules, the gap in r²SCAN+rVV10 was typically 35 to 45% narrower than by G₀W₀ in our tests."], "values": {"mean_charges_e": {"C": 0.08, "H": 0.09, "N": -1.33}, "charges_of_unlike_sites_e": {"C1": 1.1, "C2": -0.04, "C3": 0.02, "C4": -0.04, "C5": -0.02, "C6": -0.04, "C7": -0.02, "C8": -0.02, "C9": -0.05, "C10": -0.05, "C11": -0.05, "C12": -0.05, "C13": -0.04, "C14": -0.04, "C15": -0.04, "C16": -0.01, "C17": 0.41, "C18": 0.4, "H1": 0.05, "H2": 0.06, "H3": 0.07, "H4": 0.05, "H5": 0.05, "H6": 0.04, "H7": 0.06, "H8": 0.03, "H9": 0.06, "H10": 0.05, "H11": 0.06, "H12": 0.07, "H13": 0.54, "H14": 0.05, "N1": -1.29, "N2": -1.37}, "mean_basin_volumes_Å3": {"C": 10.7, "H": 6.5, "N": 14.8}}, "structure": {"cell": {"a": 8.033, "b": 9.118, "c": 9.505, "beta": 110.5}, "sites": [["C", "2a", 0, 0.0167, 0], ["C", "2a", 0.0643, 0.3856, 0.9309], ["C", "2a", 0.1061, 0.149, 0.07], ["C", "2a", 0.1071, 0.4881, 0.838], ["C", "2a", 0.146, 0.2508, 0.9617], ["C", "2a", 0.2293, 0.4531, 0.7726], ["C", "2a", 0.2724, 0.2115, 0.8942], ["C", "2a", 0.3123, 0.3139, 0.7966], ["C", "2a", 0.359, 0.0739, 0.9185], ["C", "2a", 0.4352, 0.2739, 0.7269], ["C", "2a", 0.4786, 0.0387, 0.85], ["C", "2a", 0.5175, 0.1395, 0.7533], ["C", "2a", 0.6528, 0.3466, 0.2406], ["C", "2a", 0.6668, 0.3918, 0.3855], ["C", "2a", 0.7414, 0.2232, 0.2174], ["C", "2a", 0.7677, 0.3139, 0.5124], ["C", "2a", 0.8445, 0.1444, 0.3437], ["C", "2a", 0.8542, 0.1895, 0.4887], ["H", "2a", 0.0336, 0.2089, 0.1303], ["H", "2a", 0.0421, 0.4058, 0.3193], ["H", "2a", 0.2294, 0.112, 0.1567], ["H", "2a", 0.2638, 0.4691, 0.201], ["H", "2a", 0.3299, -0.0057, 0.9912], ["H", "2a", 0.4621, 0.3513, 0.6507], ["H", "2a", 0.5422, 0.0679, 0.3694], ["H", "2a", 0.5695, 0.4084, 0.1441], ["H", "2a", 0.6119, 0.1098, 0.6999], ["H", "2a", 0.597, 0.4896, 0.3986], ["H", "2a", 0.7264, 0.1875, 0.1047], ["H", "2a", 0.7786, 0.3486, 0.6245], ["H", "2a", 0.9653, 0.0664, 0.6963], ["H", "2a", 0.9676, 0.4156, 0.9821], ["N", "2a", 0.9391, 0.0154, 0.3554], ["N", "2a", 0.9549, 0.0847, 0.585]], "relaxed_in": "r²SCAN+rVV10", "starting_structure": "a measured one from the Crystallography Open Database"}, "ground_state": {"method": "r²SCAN+rVV10", "program": "our DFT code", "energy_above_hull_meV_per_atom": 149, "magnetic_order": "none"}, "notes_on_the_results": {"notes": ["The basins leave out 4% of the cell, where the density is under 0.001 electrons per bohr³.", "The remaining notes are on the crystal's structure and ground state.", "Its volume ends 6% smaller than in the measured structure from which it began. The calculation leaves out thermal and zero-point expansion."]}, "run_times": {"this_property": ["Our DFT code, r²SCAN+rVV10 single point with Bader charges (68 atoms, 60 k-points): 28 s on 16 vCPUs (AMD EPYC)."]}}